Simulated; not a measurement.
{"formula": "MgPd2", "space_group": "I4/mmm", "property": "orbital make-up of the electronic states", "method": {"name": "r²SCAN, with Löwdin's projections of the states", "program": "our DFT code", "known_error": "In our tests on 61 crystals, our DFT code and VASP agreed within 0.05 eV on a centre and 1 point on a share nine times in ten, but another choice of orbitals often changes a share by 10 to 60% of itself, and typically moves a centre by 0.1 eV, or by 0.3 for an early metal's d and 0.7 for a metal's p."}, "notes": ["Our DFT code projects the states on free atoms' orbitals, made orthogonal by Löwdin's method, and our own script averages over energy, so counts and shares are approximate.", "A shell's centre is the mean energy of the middle 80% of its filled states, over all its element's atoms, and its marks are the means around their 10% and 90% points. Its count includes its share of the bonds, so a formally empty shell has one too.", "Energies are from the Fermi level, and states are counted down to −12 eV. A shell may have gaps between its marks, so its centre is a mean and needn't be a level. Weight in a distant band can pull a mark far out, and the centre too.", "Densities of states are of both spins, and are converged to about 5%, except beside narrow peaks and in dips. Those at the Fermi level are averaged over about 0.1 eV, so beside a steep edge they take in its tail."], "caution": "Some of these results are doubtful; see the notes after them.", "values": {"filled_shells": {"Pd 4d": {"electrons_per_atom": 9.6, "centre_eV": -2.61, "lower_mark_eV": -4.2, "upper_mark_eV": -1.0}}, "states_at_the_fermi_level_per_eV_per_atom": 0.3, "mean_states_per_eV_per_atom_in_ranges_from_the_fermi_level": {"−1.5 to 0 eV": 1.08, "−0.3 to 0 eV": 0.32, "0 to 0.3 eV": 0.29, "0 to 1.5 eV": 0.3}, "shares_at_the_fermi_level_percent": {"Pd 4d": 48, "the rest": 52}, "states_at_the_fermi_level_per_eV_per_atom_of_its_element": {"Pd 4d": 0.22}}, "structure": {"cell": {"a": 2.991, "c": 10.255}, "sites": [["Mg", "2a", 0, 0, 0], ["Pd", "4e", 0, 0, 0.3398]], "relaxed_in": "r²SCAN", "starting_structure": "a calculated one from the Alexandria database"}, "ground_state": {"method": "r²SCAN", "program": "our DFT code", "energy_above_hull_meV_per_atom": 60, "magnetic_order": "none"}, "notes_on_the_results": {"notes": ["Within 1.5 eV of the Fermi level the density of states, per eV and atom and averaged over about 0.1 eV, is highest (2.43) at −1.05 eV. It stays above half of that from −1.38 to −0.83 eV. Within 1.5 eV of the Fermi level it is lowest (0.28) at +0.85 eV.", "The rest of the states lies in shells that aren't named, such as most elements' outer s, or in no orbital, as between the atoms. At the Fermi level it is so large that the named shells are a poor description. Most metals' empty p shells aren't projected on, so their neighbours' counts and shares take in part of that weight.", "The remaining notes are on the crystal's structure and ground state.", "The crystal lies 60 meV per atom above another structure of this formula, one from the Materials Project in space group Pnma."]}, "run_times": {"this_property": ["Our DFT code, r²SCAN single point with density of states (3 atoms, 12×12×12 k-mesh, 23×23×23 k-mesh for the density of states): 35 s on 4 vCPUs (Intel Xeon)."]}}